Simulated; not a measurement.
{"formula": "La3As2S", "space_group": "Immm", "property": "relaxed structure and formation energy", "method": {"name": "r²SCAN+rVV10", "program": "dft", "known_error": "On compounds with a large volume per atom in our tests, it missed measured formation enthalpies by 0.06 eV per atom and volumes by 1.7% on average. Its competing phases and elements may have used one too. Put on one zero, their energies agreed within 0.13 meV per atom in nine of ten, but about one magnetic run in fifty ended in another state."}, "notes": ["A learned potential took the relaxation's first steps, and DFT finished it. No distortion of lower symmetry was looked for, except any that an order of spins or orbitals brings, so the crystal may be unstable against one.", "The hull is built from a list of measured and predicted phases of these elements, in the same method. Most of those were relaxed by a learned potential and then loosely by DFT, which in a few left the potential's cell as it was.", "The states at the Fermi level are averaged over about 0.1 eV.", "A label such as La1 counts that element's sites, in the structure's order.", "The formation energy is relative to double hcp La, grey As and orthorhombic S₈.", "Our list of phases has no other structure of this formula, so none was compared."], "structure": {"cell": {"a": 4.304, "b": 6.077, "c": 12.865}, "sites": [["La", "2a", 0, 0, 0], ["La", "4i", 0, 0, 0.334], ["As", "4j", 0.5, 0, 0.167], ["S", "2d", 0.5, 0, 0.5]], "relaxed_in": "r²SCAN+rVV10", "before_relaxation": {"source": "a calculated one from the Alexandria database", "space_group": "Immm", "cell": {"a": 4.316, "b": 6.101, "c": 12.892}, "sites": [["La", "2a", 0, 0, 0], ["La", "4i", 0, 0, 0.3346], ["As", "4j", 0.5, 0, 0.1673], ["S", "2d", 0.5, 0, 0.5]]}}, "values": {"formation_energy_eV_per_atom": -2.078, "energy_above_hull_meV_per_atom": 0, "cohesive_energy_eV_per_atom": 5.73, "band_gap_eV": 0.0, "states_at_fermi_level_per_eV_per_atom": 0.3, "unenhanced_sommerfeld_coefficient_mJ_per_K2_per_mol_of_atoms": 0.71, "density_g_per_cm3": 5.91, "volume_Å3_per_atom": 28.04, "magnetic_order": "none", "dimensions_of_bonding": 3, "is_polar": false, "nearest_neighbours_Å": {"La–S": 3.03, "La–As": 3.04}, "neighbours": {"La1": "2 S at 3.04 Å and 4 As at 3.04 Å [LaS₂As₄ octahedron]", "La2": "2 S at 3.03 Å and 4 As at 3.04 Å [LaS₂As₄ octahedron]", "As": "6 La at 3.04 Å", "S": "6 La (4 at 3.03 and 2 at 3.04 Å)"}, "lowest_mixture_of_other_formulas": [{"formula": "La8As5S3", "space_group": "R-3m", "share_of_atoms": 0.8, "formation_energy_eV_per_atom": -2.1, "structure_is_by_analogy": true}, {"formula": "La6As5S", "space_group": "C2/m", "share_of_atoms": 0.2, "formation_energy_eV_per_atom": -1.968, "structure_is_from": "Alexandria"}], "energy_above_that_mixture_meV_per_atom": -4}, "notes_on_the_results": {"notes": ["Through its 4 As and 2 S, each La shares edges with 12 La, and corners with 6 La (La–S/As–La 179 to 180°).", "The relaxed crystal is itself among the listed phases, one from Alexandria.", "No lower state came from starting with parallel spins."]}, "run_times": {"relaxation_and_ground_state": ["The learned potential PET-MAD, first guess at the structure, which DFT may not use (6 atoms): 18 s on 4 vCPUs (Intel Xeon).", "r²SCAN+rVV10 single point, 5 runs (6 atoms): from 10 s (192 k-points, light settings) to 21 s (540 k-points) on 4 vCPUs (AMD EPYC), summing to 73 s.", "r²SCAN+rVV10 relaxation (6 atoms, 240 k-points, 4 steps): 8 s on 16 vCPUs (AMD EPYC).", "r²SCAN+rVV10 single point with band energies (6 atoms, 243 k-points, bands at 220 k-points): 14 s on 16 vCPUs (AMD EPYC).", "Together these used 12 vCPU-minutes."]}}